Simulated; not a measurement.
{"fragment": "CCHCH2CCCH2CH2CHO", "formula": "C8H8O", "face": "Ru(0001)", "about": "Part of a network of reactions for the thermal atomic layer deposition of Ru on itself. The slab was cut from the crystal at rev-vdW-DF2's lattice (a = 2.711, c = 4.276 Å), and is 6.4 Å thick, with its lowest 50% of atoms held. In rev-vdW-DF2's tests of this slab with Cl, CO and an adatom, a finer k-mesh than the energies' moved an energy of adsorption by up to 0.01 eV (0.5%), a wider cell (where the site was the same) by 0.01 eV (0.6%), and more held layers by 0.07 eV (3.3%), where the percentages are of those energies' mean size.", "method": "Plane-wave PAW DFT. rev-vdW-DF2 made the structures and vibrations, from starts that learned potentials proposed, and r²SCAN+rVV10, optB88-vdW and RPBE are single points on those structures. optB88-vdW is close kin to rev-vdW-DF2, so their agreement shows little, and RPBE has no dispersion, so it binds large fragments too weakly. A star marks what is adsorbed. Each fragment is alone in its cell on a clean face, where a film that grows is crowded and rough. Energies are electronic, with no zero-point energy unless they say so. The slab is Ru64, with its lowest 32 atoms held, in a cell of 1.02 nm² by 22.5 Å, with a dipole correction. Its k-mesh is 2×2 shifted for structures and 3×3 shifted for energies, which are extrapolated from a Gaussian smearing of 0.2 eV. Each energy had a search for lower electronic states. rev-vdW-DF2's also tested for a magnet, and the other methods have spin only where it found one. Free molecules and solids were relaxed in rev-vdW-DF2 too, in cells and meshes of their own, and each method has one cutoff for them and the slab. Atoms count as bonded within 1.22 times the sum of their covalent radii plus 0.1 Å, and hollows of different stacking aren't told apart. Wavenumbers are with the slab held still, so by the reduced mass the stretch of a bond to one of its atoms is too low, by up to about half where that atom is much the lighter.", "search": "The learned potential PET-MAD relaxed 112 starts, which were made by docking it at random sites. It then tried 96 changes to the lowest. Another learned potential relaxed 144 more starts. DFT relaxed 5 of the proposed structures.", "known_errors": ["Against 9 binding energies of H, O and small molecules on Ru, Rh and Ir, derived from measurements, the mean absolute error was 0.33 eV (29% of the mean size) in rev-vdW-DF2, 0.49 (43%) in r²SCAN+rVV10, 0.33 (29%) in optB88-vdW and 0.29 (25%) in RPBE. In rev-vdW-DF2, all of them were too strong. RPBE's error is mostly that of NH₃ and two alkanes, which it binds too weakly or not at all. In rev-vdW-DF2, 7 differences between them of over 0.2 eV (0.61 on average) were 25% off, and 100% had the right sign. So rev-vdW-DF2 missed our pass mark (0.2 eV and 25%, with differences under 50% off and 85% right in sign). Trends between faces are barely tested. No measured case had a halogen, a precursor or a large ligand, or was on Mo or a compound.", "A random 75 early fragments were searched again, about three times as hard and from another seed. In rev-vdW-DF2 that found a state over 0.1 eV lower (3% of a mean formation energy) in 6 of them, by at most 0.8 eV. The larger ones among them had had about 50 to 65 starts on PET-MAD, where later ones have 112."], "first_starts_that_became_something_else_on_PET-MAD": {"CCHCH2CCCH2CH2CO* + H*": 4}, "formation_energy_eV": {"reaction": "8 CH4(g) + H2O(g) → CCHCH2CCCH2CH2CHO* + 13 H2(g)", "rev-vdW-DF2": 6.34, "r²SCAN+rVV10": 7.13, "optB88-vdW": 6.46, "RPBE": 9.78, "range": "3.44 eV, 46% of their mean size (0.79 eV without RPBE)", "signs": "agree"}, "in_rev-vdW-DF2": {"bonded": "C to 3 Ru; C to 1 Ru (×2); C to 2 Ru (×2); O to 2 Ru", "bonds_to_the_slab_Å": {"C1–Ru(s)": [1.95, 2.03, 2.11], "C2–Ru(s)": [2.32], "C7–Ru(s)": [2.12, 2.14], "C8–Ru(s)": [2.04, 2.42], "C15–Ru(s)": [2.13], "O17–Ru(s)": [2.14, 2.2]}, "own_bonds_Å": {"C1–C2": 1.41, "C2–C4": 1.5, "C4–C7": 1.52, "C7–C8": 1.39, "C8–C9": 1.51, "C9–C12": 1.53, "C12–C15": 1.52, "C15–O17": 1.41}, "bader_charge_e": -1.48, "bader_charges_e": {"C1": -0.48, "C2": -0.09, "C4": 0.06, "C7": -0.28, "C8": -0.27, "C9": 0.05, "C12": 0.04, "C15": 0.34, "O17": -0.97}, "work_function_eV": {"clean": 5.3, "with_it": 4.42}, "d_band_centre_of_the_bonded_atoms_when_clean_eV": -1.46, "largest_move_of_a_slab_atom_Å": 0.2, "wavenumbers_cm-1": "113 160 172 180 233 275 284 309 323 354 371 397 436 464 476 482 515 647 695 781 784 836 892 893 918 959 991 1009 1046 1067 1112 1139 1159 1172 1227 1262 1283 1310 1356 1374 1392 1396 1399 2778 2855 2857 2891 2904 2928 2935 3046", "poses_and_their_eV_above_it_on_the_structures_mesh": [["C to 3 Ru; C to 1 Ru (×2); C to 2 Ru (×2); O to 2 Ru", 0.0], ["C to 3 Ru; C to 1 Ru; C to 2 Ru (×3); H to 1 Ru; O to 1 Ru", 0.11], ["C to 3 Ru; C to 1 Ru; C to 2 Ru (×3); H to 1 Ru; O to 2 Ru", 0.13], ["C to 3 Ru (×3); C to 1 Ru (×2); O to 2 Ru", 0.21]], "structure_Å": "C1 0.00 0.00 1.31; C2 -0.78 -0.67 2.27; H3 -1.54 -0.15 2.85; C4 -0.07 -1.86 2.84; H5 -0.76 -2.66 3.16; H6 0.52 -1.56 3.74; C7 0.86 -2.36 1.75; C8 1.70 -3.48 1.78; C9 1.92 -4.31 3.02; H10 1.00 -4.29 3.63; H11 2.69 -3.78 3.62; C12 2.33 -5.76 2.80; H13 3.32 -5.82 2.30; H14 2.45 -6.28 3.77; C15 1.26 -6.45 1.97; H16 0.26 -6.27 2.43; O17 1.42 -7.82 1.74; Ru(s) -1.39 -0.98 0.05; Ru(s) 0.02 1.50 0.06; Ru(s) 1.39 -0.98 0.20; Ru(s) 0.02 -3.31 0.04; Ru(s) 2.76 -3.33 0.04; Ru(s) 1.36 -5.64 0.00; Ru(s) 2.68 -7.98 0.02; Ru(s) 0.05 -8.03 0.04"}, "run_times": ["a search for a fragment's poses with the learned potential PET-MAD (81 atoms): 575 s on 16 vCPUs (AMD EPYC).", "relaxations with a learned potential, and not DFT (81 atoms): 37 s on one shared H100.", "rev-vdW-DF2 relaxation of a slab, 6 runs (64 to 81 atoms): 29 to 487 s each on 16 vCPUs (AMD EPYC, Intel Xeon).", "rev-vdW-DF2 single point on a slab, with a search for lower electronic states, 3 runs (64 to 81 atoms): 16 to 310 s each on 16 vCPUs (AMD EPYC).", "r²SCAN+rVV10 single point on a slab, with a search for lower electronic states, 2 runs (64 to 81 atoms): 130 to 247 s each on 16 vCPUs (AMD EPYC).", "optB88-vdW single point on a slab, with a search for lower electronic states, 2 runs (64 to 81 atoms): 32 to 150 s each on 16 vCPUs (AMD EPYC, Intel Xeon).", "RPBE single point on a slab, with a search for lower electronic states, 2 runs (64 to 81 atoms): 24 to 93 s each on 16 vCPUs (AMD EPYC, Intel Xeon).", "rev-vdW-DF2 force constants of an adsorbate by finite differences in the DFT code, 3 runs (81 atoms): 496 to 646 s each on 16 vCPUs (AMD EPYC)."]}